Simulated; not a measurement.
{"formula": "Ta2Ni2Ga", "space_group": "Cmmm", "property": "optical response and colour of a metal", "method": {"name": "r²SCAN", "program": "dft", "known_error": "In our tests on 21 metals, its reflectance near 633 nm missed the measured one by 4 percentage points in the median, but by 19 to 28 in copper, TiN and AuAl₂, and in an earlier test by 38 in VN."}, "notes": ["The spectrum is that of independent particles, without local fields or spin–orbit coupling. The free electrons' damping isn't calculated, but taken as 0.1 eV. The transitions between bands are smeared by 0.1 eV, and their lifetimes, which would smooth peaks and dips, are left out.", "A reflectance is a flat surface's at normal incidence, and the colour is that of its mirror reflection in daylight. They and ε are means over polarisations. The film is free-standing and has that mean ε, and the sunlight is AM1.5G. The sphere is far smaller than the wavelength, and a value for a range is a mean over photon energy.", "The lowest plasmon is taken as the first energy at which ε₁ rises through zero with an ε₂ under 2, or under 5 if that zero is sharp. The strongest peak of energy loss can lie far higher. Over 8 eV ε₁ often grazes zero, so the plasmon can be many eV wide, and another zero could have counted. Its energy hasn't been tested against measurement."], "structure": {"cell": {"a": 4.088, "b": 12.415, "c": 2.774}, "sites": [["Ta", "4i", 0, 0.1222, 0], ["Ni", "4j", 0, 0.3035, 0.5], ["Ga", "2c", 0.5, 0, 0.5]], "relaxed_in": "r²SCAN", "starting_structure": "a calculated one from the Alexandria database"}, "values": {"unscreened_plasma_energy_of_free_electrons_eV": 4.66, "least_unscreened_plasma_energy_over_polarisations_eV": 3.04, "polarisation_of_plasmon_and_onset": "along c", "lowest_plasmon_eV": 17.47, "interband_onset_eV": null, "reflectance_percent": {"450 nm": 51, "550 nm": 53, "633 nm": 56, "650 nm": 55}, "permittivity_at_633_nm": {"ε1": 3.4, "ε2": 23}, "interband_ε2": {"0.5 eV": 57, "0.75 eV": 38, "1 eV": 30, "1.25 eV": 30, "1.5 eV": 27, "2 eV": 23, "3 eV": 17, "5 eV": 13}, "colour_CIELAB": {"L*": 78, "a*": 1, "b*": 3, "C*": 3}, "sunlight_absorbed_by_an_opaque_piece_percent": 42, "daylight_through_a_10_nm_film_percent": 21, "width_of_hyperbolic_range_eV": 0.0, "absorption_of_a_small_sphere_in_water_um2_per_um3": {"400 to 700 nm": 12, "700 to 1350 nm": 4.7}, "mean_interband_ε2_from_800_to_2500_nm": 35}, "ground_state": {"method": "r²SCAN", "program": "dft", "energy_above_hull_meV_per_atom": 83, "magnetic_order": "none"}, "notes_on_the_results": {"notes": ["The free electrons' plasma energy is 4.66 eV (4.7 along a, 3.0 along b and 5.8 along c). The plasmon is given for light polarised along c, where the crystal conducts best. That polarisation's ε₁ first rises through zero at 2.55 eV, but with an ε₂ of 16 that is too damped to count as a plasmon. The lowest zero that is sharp, or has little loss, is the plasmon at 17.47 eV.", "For light polarised along c, the ε₂ of the transitions between bands is already over 1 at 0.3 eV, the lowest energy that is looked at, so no onset is given. A clear window, in which it stays under 1 just above the plasmon, is looked for only where the plasmon lies under 5 eV.", "At 633 nm, by axis, ε is 6.0 + 21i along a, 13 + 24i along b and −8.8 + 24i along c. Depending on the polarisation, it reflects 51% along a, 52% along b and 64% along c, a contrast of 14 points by the unrounded values.", "The absorption of a small sphere of it in water has no strong, clear peak between 0.5 and 5 eV, but rises to 42 μm² per μm³ by 5 eV. The sphere's plasmon needs ε₁ near −3.5 and a small ε₂.", "From 0.52 eV to 2.55 eV, ε₁ is negative for one polarisation and positive for another, and that is the widest of several such stretches. But to count as hyperbolic it has to be larger in size than ε₂ in both, and no such range is 0.05 eV wide. Within that stretch it comes nearest at 2.00 eV, where ε is 5.8 + 22i along a, 12 + 25i along b and −8.4 + 22i along c."]}, "run_times": {"this_property": ["r²SCAN single point with independent-particle optics (5 atoms, 864 k-points, 432-point k-mesh for the optics, 82 bands, k·p interpolation between the k-points): 38 s on 4 vCPUs (AMD EPYC)."]}}